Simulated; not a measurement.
{"formula": "YMnGe", "space_group": "Pnma", "property": "orbital make-up of the electronic states", "method": {"name": "r²SCAN, with Löwdin's projections of the states", "program": "our DFT code", "known_error": "In our tests on 61 crystals, our DFT code and VASP agreed within 0.05 eV on a centre and 1 point on a share nine times in ten, but another choice of orbitals often changes a share by 10 to 60% of itself, and typically moves a centre by 0.1 eV, or by 0.3 for an early metal's d and 0.7 for a metal's p."}, "notes": ["Our DFT code projects the states on free atoms' orbitals, made orthogonal by Löwdin's method, and our own script averages over energy, so counts and shares are approximate.", "A shell's centre is the mean energy of the middle 80% of its filled states, over all its element's atoms, and its marks are the means around their 10% and 90% points. Its count includes its share of the bonds, so a formally empty shell has one too.", "Energies are from the Fermi level, and states are counted down to −12 eV, or −17 for Y 4d, Ge 4s and Ge 4p. A shell may have gaps between its marks, so its centre is a mean and needn't be a level. Weight in a distant band can pull a mark far out, and the centre too.", "Densities of states are of both spins, and are converged to about 5%, except beside narrow peaks and in dips. Those at the Fermi level are averaged over about 0.1 eV, so beside a steep edge they take in its tail.", "The rest of the states lies in shells that aren't named, such as most elements' outer s, or in no orbital, as between the atoms. Most metals' empty p shells aren't projected on, so their neighbours' counts and shares take in part of that weight.", "The d shell of Y is wide enough to take in part of the neighbours' states, so its weight in the filled states and at the Fermi level can be too high.", "The remaining notes are on the crystal's structure and ground state.", "A real form can lie above another if it is made at high pressure or temperature. DFT can also misrank two forms, as r²SCAN puts rutile above anatase, and hcp Co above bcc.", "A non-collinear magnetic order, of which none was calculated, may be lower.", "r²SCAN can give a metal moments that are too large, or that the real one lacks, and can choose the wrong order.", "r²SCAN's large moments on Mn made several metals' volumes over 5% too large in our tests."], "caution": "The crystal's structure or ground state is in some doubt; see the notes after the results.", "values": {"filled_shells": {"Y 4d": {"electrons_per_atom": 2.2, "centre_eV": -2.2, "lower_mark_eV": -6.9, "upper_mark_eV": -0.4}, "Mn 3d": {"electrons_per_atom": 5.5, "centre_eV": -3.29, "lower_mark_eV": -4.3, "upper_mark_eV": -1.3}, "Ge 4s": {"electrons_per_atom": 1.4, "centre_eV": -9.04, "lower_mark_eV": -9.7, "upper_mark_eV": -6.3}, "Ge 4p": {"electrons_per_atom": 3.5, "centre_eV": -2.75, "lower_mark_eV": -4.7, "upper_mark_eV": -1.2}}, "states_at_the_fermi_level_per_eV_per_atom": 0.5, "mean_states_per_eV_per_atom_in_ranges_from_the_fermi_level": {"−1.5 to 0 eV": 0.51, "−0.3 to 0 eV": 0.41, "0 to 0.3 eV": 0.58, "0 to 1.5 eV": 0.74}, "shares_at_the_fermi_level_percent": {"Y 4d": 40, "Mn 3d": 40, "Ge 4p": 6, "Ge 4s": 1, "the rest": 13}, "states_at_the_fermi_level_per_eV_per_atom_of_its_element": {"Y 4d": 0.6, "Mn 3d": 0.6, "Ge 4s": 0.011, "Ge 4p": 0.085}}, "structure": {"cell": {"a": 7.102, "b": 4.136, "c": 8.177}, "sites": [["Y", "4c", 0.0235, 0.25, 0.1753], ["Mn", "4c", 0.1389, 0.25, 0.5582], ["Ge", "4c", 0.2742, 0.25, 0.8797]], "relaxed_in": "r²SCAN", "starting_structure": "a measured one from the Crystallography Open Database"}, "ground_state": {"method": "r²SCAN", "program": "our DFT code", "energy_above_hull_meV_per_atom": 12, "magnetic_order": "antiferromagnetic"}, "notes_on_the_results": {"notes": ["Within 1.5 eV of the Fermi level the density of states, per eV and atom and averaged over about 0.1 eV, is highest (0.92) at the upper end of that range. Within 1.5 eV of the Fermi level it is lowest (0.30) at −0.80 eV.", "The remaining notes are on the crystal's structure and ground state.", "The crystal lies 12 meV per atom above another structure of this formula, one built by analogy with a form of YMnSi, in space group P4/nmm.", "In its magnetic order, a distortion strains the crystal by up to 0.3% and shifts atoms by up to 0.01 Å, which is averaged out in the structure that is given."]}, "run_times": {"this_property": ["Our DFT code, r²SCAN single point with density of states (24 atoms, 144 k-points, 576-point k-mesh for the density of states, spin-polarised): 4.0 min on 16 vCPUs (AMD EPYC)."]}}